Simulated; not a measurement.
{"formula": "VMn2As", "space_group": "Fm-3m", "property": "magnetocrystalline anisotropy and orbital moments", "method": {"name": "r²SCAN with spin–orbit coupling, by second variation with a local stand-in for r²SCAN's exchange–correlation kernel in the spins' response", "program": "dft", "known_error": "We haven't tested its orbital moments against measurements."}, "notes": ["In the calculated order, spins are opposed in all of the Mn–V pairs at 2.65 Å and in none of the Mn–Mn pairs at 3.06 Å. The real crystal's pattern can be another.", "Orbital moments are means over a site's atoms, within atomic spheres, in second variation, and positive where parallel to the atom's spin.", "The finest k-mesh has 729 points, with 45 empty bands and a smearing of 0.1 eV.", "The remaining notes are on the crystal's structure and ground state.", "r²SCAN can give a metal moments that are too large, or that the real one lacks, and can choose the wrong order.", "r²SCAN's large moments on Mn made several metals' volumes over 5% too large in our tests."], "values": {"anisotropy_constant_MJ_per_m3": null, "spin_magnetisation_T": 0.86, "orbital_moments_μB": {"spins along a": {"V": -0.021, "Mn": 0.02}}}, "structure": {"cell": {"a": 6.112}, "sites": [["V", "4a", 0, 0, 0], ["Mn", "8c", 0.25, 0.25, 0.25], ["As", "4b", 0.5, 0.5, 0.5]], "relaxed_in": "r²SCAN", "starting_structure": "a calculated one from the Alexandria database"}, "ground_state": {"method": "r²SCAN", "program": "dft", "energy_above_hull_meV_per_atom": 273, "magnetic_order": "ferrimagnetic"}, "notes_on_the_results": {"notes": ["Spin–orbit coupling is added to the collinear state by second variation. In r²SCAN the spin moments within atomic spheres are V −2.31, Mn 3.44 μB.", "The crystal and its order are cubic, so to second order in the coupling no direction is favoured. The fourth-order constant that is left isn't calculated. In a metal it is usually some hundredths of a MJ/m³, but can be much more where an atom has a large orbital moment."]}, "run_times": {"this_property": ["r²SCAN single point with force-theorem magnetic anisotropy (4 atoms, 9×9×9 k-mesh, spin-polarised): 20 s on 4 vCPUs (Intel Xeon)."]}}